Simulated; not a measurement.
{"formula": "Cs5N2I4", "space_group": "P2/m", "property": "effective masses", "method": {"name": "r²SCAN+rVV10 without spin–orbit coupling or phonons, as the bare bands' conductivity masses, averaged over each edge's carriers at 300 K", "program": "The DFT code and BoltzTraP2 26.3.1"}, "notes": ["A carrier's mass is the harmonic mean over directions.", "The distance to the next band is the least at one k-point, among the states within 0.1 eV of the edge.", "The moments are held in their order, which a real crystal may have lost at 300 K. Another order, even of nearly the same energy, can halve or double a heavy mass.", "Values are capped at 50 mₑ. A heavier mass is only rough, and the interpolation's noise can make it far too light.", "The remaining notes are on the crystal's structure and ground state.", "r²SCAN+rVV10 can choose the wrong magnetic order, or give one to a crystal that really has none."], "caution": "Some of these results are doubtful; see the notes after them.", "values": {"electron_mass_mₑ": 3.4, "electron_masses_by_direction_mₑ": {"along b": 1.8, "at 7° from c": 3.5, "at 7° from the normal to the bc plane": 29}, "electron_density_of_states_mass_mₑ": 3.2, "effective_density_of_conduction_states_at_300_K_per_cm3": 1.4e+20, "distance_to_the_next_conduction_band_of_its_spin_eV": 0.23, "hole_mass_mₑ": 29, "hole_masses_by_direction_mₑ": {"at 2° from the normal to the bc plane": 19, "at 2° from c": 28, "along b": "over 50"}, "hole_density_of_states_mass_mₑ": 12, "effective_density_of_valence_states_at_300_K_per_cm3": 1e+21, "distance_to_the_next_valence_band_of_its_spin_eV": "over 3"}, "structure": {"cell": {"a": 9.97, "b": 4.62, "c": 10.325, "beta": 91.71}, "sites": [["Cs", "1a", 0, 0, 0], ["Cs", "2m", 0.2004, 0, 0.4069], ["Cs", "2m", 0.3907, 0, 0.8263], ["N", "2m", 0.4834, 0, 0.5535], ["I", "2n", 0.105, 0.5, 0.7021], ["I", "2n", 0.2996, 0.5, 0.1173]], "relaxed_in": "r²SCAN+rVV10", "starting_structure": "a calculated one from the Alexandria database"}, "ground_state": {"method": "r²SCAN+rVV10", "program": "dft", "energy_above_hull_meV_per_atom": 32, "magnetic_order": "antiferromagnetic", "kind_of_order_is_decided_in_this_method": false}, "notes_on_the_results": {"notes": ["Holes: 19.3 mₑ at 2° from the normal to the bc plane, 27.7 at 2° from c and 71 along b, with a harmonic mean of 29.4. Their density-of-states mass, with all bands and valleys, is 12.0 mₑ. At the edge's own wavevector, the next band of its spin lies 3.44 eV lower. Among the states within 0.1 eV of the edge, that vertical distance falls to about 3.39 eV.", "HSE06 puts a band edge in another valley, so the masses may differ from these.", "The gap of these bands, 0.76 eV, is well under HSE06's, 1.69, so their edges may be other states than the real ones, or have other shapes.", "The magnetic cell is twice as large as the crystal's primitive cell. That folds the bands, so the next band can be the same one, brought from another wavevector.", "The remaining notes are on the crystal's structure and ground state.", "The magnetic order is undecided, since the lowest states are too close to rank with confidence. Each spin is spread over several atoms or lies between them. The spin density's absolute value adds up to 1.06 μB per formula unit, and the moments within atomic spheres, without their signs, to 0.30. The state that counts as parallel spins has a net moment of 1.00 μB per formula unit.", "Where a spin is spread over several atoms, as here, the gap in r²SCAN+rVV10 was typically about half of HSE06's in our tests.", "Another opposed order of its spins, which wasn't relaxed, may lie as low, and would have somewhat different moments and bands."], "on_the_method": {"known_error": "We have no test on magnets or on bands as narrow as its electrons' and holes', whose masses depend strongly on the functional, and whose real carriers often hop as small polarons."}}, "run_times": {"this_property": ["r²SCAN+rVV10 single point with band energies, 4 runs (22 atoms, 45 k-points, spin-polarised): from 3.1 min (bands at 21 k-points) to 12 min (bands at 320 k-points) on 16 vCPUs (Intel Xeon), summing to 27 min.", "BoltzTraP2, band interpolation and Boltzmann transport (22 atoms, 8 bands, 139 irreducible k-points): 4 s on 4 vCPUs (AMD EPYC).", "Together these used 7.1 vCPU-hours."]}}